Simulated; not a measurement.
{"formula": "Cu2Mn2O7", "space_group": "Fdd2", "property": "effective masses", "method": {"name": "r²SCAN+U without spin–orbit coupling or phonons, as the bare bands' conductivity masses, averaged over each edge's carriers at 300 K", "program": "The DFT code and BoltzTraP2 26.3.1"}, "notes": ["A carrier's mass is the harmonic mean over directions.", "The distance to the next band is the least at one k-point, among the states within 0.1 eV of the edge.", "A density-of-states mass is that of one band with both spins which would hold as many carriers.", "The moments are held in their order, which a real crystal may have lost at 300 K. Another order, even of nearly the same energy, can halve or double a heavy mass.", "These masses can depend strongly on the U, and with the same U two codes differed by a quarter in one of our tests. Real carriers in such a crystal may hop as small polarons, which are left out.", "Coordinates of k are in the reciprocal axes of the conventional cell.", "The remaining notes are on the crystal's structure and ground state.", "r²SCAN binds monovalent Cu in oxides too weakly against divalent Cu and the metal, by about 0.1 eV for each Cu atom in our test against measurement. So it makes Cu₂O unstable against CuO and Cu, though the real one is stable.", "r²SCAN+U can choose the wrong magnetic order, or give one to a crystal that really has none."], "caution": "Some of these results are doubtful; see the notes after them.", "structure": {"cell": {"a": 8.012, "b": 20.019, "c": 6.43}, "sites": [["Cu", "16b", 0.0998, 0.0816, 0], ["Mn", "16b", 0.0999, 0.3027, 0.74], ["O", "8a", 0, 0, 0.3802], ["O", "16b", 0.0685, 0.2436, 0.2701], ["O", "16b", 0.0871, 0.3561, 0.5293], ["O", "16b", 0.0667, 0.0869, 0.7039]], "relaxed_in": "r²SCAN+U (U = 1.7 eV on Mn)", "starting_structure": "a guess, made by putting other elements into another crystal's structure, and relaxing or resizing it with learned potentials"}, "values": {"electron_mass_mₑ": 2.1, "electron_masses_by_direction_mₑ": {"along c": 1.3, "along b": 1.8, "along a": 9.3}, "electron_density_of_states_mass_mₑ": 2.7, "effective_density_of_conduction_states_at_300_K_per_cm3": 1.1e+20, "conduction_bottom_at": "near k = (0, 0, 0.69)", "distance_to_the_next_conduction_band_of_its_spin_eV": 0.07, "distance_to_the_conduction_bottom_of_the_other_spin_eV": 1.48, "hole_mass_mₑ": 4.7, "hole_masses_by_direction_mₑ": {"along a": 3.4, "along b": 3.9, "along c": 12}, "hole_density_of_states_mass_mₑ": 6.5, "effective_density_of_valence_states_at_300_K_per_cm3": 4.2e+20, "valence_top_at": "near k = (0.49, 0, 0.29)", "distance_to_the_next_valence_band_of_its_spin_eV": 0.0, "distance_to_the_valence_top_of_the_other_spin_eV": 0.2}, "ground_state": {"method": "r²SCAN+U", "program": "dft", "energy_above_hull_meV_per_atom": 231, "magnetic_order": "ferrimagnetic"}, "notes_on_the_results": {"notes": ["The gap of these bands, 0.50 eV, is well under HSE06's, 2.33, but HSE06 can overstate the gaps of such compounds, so either may be the nearer.", "The real crystal may be a metal, without these band edges.", "The remaining notes are on the crystal's structure and ground state.", "The crystal has moments on Cu, which has no U, and in our tests on such compounds the gap in r²SCAN+U was typically a third of HSE06's."], "on_the_method": {"known_error": "We have no test on magnets or on bands as narrow as its holes', whose masses depend strongly on the functional and the U, and whose real carriers often hop as small polarons."}}, "run_times": {"this_property": ["r²SCAN+U single point with band energies, 7 runs (22 atoms, 144 k-points, spin-polarised): from 25 s (bands at 2 k-points) to 2.4 min (bands at 320 k-points) on 16 vCPUs (AMD EPYC), summing to 9.9 min.", "BoltzTraP2, band interpolation and Boltzmann transport (22 atoms, 13 bands, 518 irreducible k-points): 21 s on 4 vCPUs (AMD EPYC).", "Together these used 2.7 vCPU-hours."]}}